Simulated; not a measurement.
{"formula": "Mn2Pd3O8", "space_group": "C2/m", "property": "refractive index and optical absorption", "method": {"name": "r²SCAN+U by independent particles, moved to HSE06's gap, without excitons, local fields, phonons or spin–orbit coupling", "program": "dft", "known_error": "We have no test on magnets, and in our tests on 54 other crystals with direct gaps over 1.2 eV, it missed the refractive index measured below the gap by 3% on average."}, "notes": ["In a magnet one shift for all transitions is crude, and those within an ion's own shell, which colour many such crystals, are missing.", "The onsets share the error of HSE06's gap. In our tests on 44 magnetic insulators of 3d metals, HSE06 missed the measured gap, mostly an edge of absorption, by 0.7 eV on average, and was usually too wide.", "Coordinates of k are in the reciprocal axes of the conventional cell.", "The remaining notes are on the crystal's structure and ground state.", "In our tests on oxides of divalent Mn or Ni, the gap in r²SCAN with a U was mostly too narrow, by up to 1.8 eV.", "r²SCAN+U can choose the wrong magnetic order, or give one to a crystal that really has none."], "values": {"refractive_index_at_long_wavelengths": 2.83, "electronic_permittivity": 8.0, "refractive_index_at_589_nm": 3.52, "refractive_index_at_589_nm_by_polarisation": {"along b": 3.33, "at 32° from c": 3.36, "at 46° from a": 3.86}, "birefringence_at_long_wavelengths": 0.138, "birefringence_at_589_nm": 0.525, "abbe_number": null, "onset_of_direct_absorption_at_1_per_μm_eV": 2.16, "onset_above_band_gap_eV": 0.14, "onset_of_direct_absorption_at_10_per_μm_eV": 2.29, "direct_absorption_at_589_nm_per_μm": 0, "efficiency_of_an_ideal_solar_cell_0.5_μm_thick_by_direct_absorption_percent": 17.9}, "structure": {"cell": {"a": 10.185, "b": 5.988, "c": 5.169, "beta": 104.13}, "sites": [["Mn", "4i", 0.2918, 0, 0.8887], ["Pd", "2a", 0, 0, 0], ["Pd", "4h", 0, 0.2523, 0.5], ["O", "4i", 0.1034, 0, 0.3825], ["O", "4i", 0.3948, 0, 0.6021], ["O", "8j", 0.1186, 0.2267, 0.8742]], "relaxed_in": "r²SCAN+U (U = 1.7 eV on Mn)", "starting_structure": "a calculated one from the Alexandria database"}, "ground_state": {"method": "r²SCAN+U", "program": "dft", "energy_above_hull_meV_per_atom": 116, "magnetic_order": "antiferromagnetic"}, "notes_on_the_results": {"notes": ["Every transition is moved up by 0.93 eV, which makes the least direct gap 2.16 eV, as in HSE06. The band gap in HSE06 is 2.02 eV, and without phonons nothing is absorbed between the two.", "The transition across r²SCAN+U's least direct gap, at a point near k = (0.23, 0.38, 0.3), is weak: its Kane energy 2|p|²/m is 0.17 eV, as a mean over polarisations. No transition at that point up to 3.0 eV higher has a mean Kane energy of 1 eV.", "Some polarisation reaches 1 per μm at 2.16 eV, and at 2.24 eV all of them do, a spread of 0.08 eV. The first polarisation lies at 39° from a and the last at 19° from c, 84° apart.", "Up to 9 eV, the mean ε₂, smoothed by 0.1 eV, has peaks of 6.1 at 2.5 eV and 9.6 at 4.1 eV.", "The mean index doesn't rise from 656 nm to 486, where it is 3.24 and 3.22, so it has no Abbe number.", "Sunlight (AM1.5G) offers 14.1 mA/cm² above the band gap of 2.02 eV, of which a film 500 nm thick on a mirror, with no reflection at its front, absorbs 11.3 by direct transitions. With only the radiative loss of a perfect absorber with that gap, a film's efficiency would be 17.9%."]}, "run_times": {"this_property": ["HSE06 single point with band energies (13 atoms, 48 k-points, bands at 7 k-points, spin-polarised): 42 s on 16 vCPUs (AMD EPYC).", "r²SCAN+U single point with independent-particle optics (13 atoms, 297 k-points, 127 bands, k·p interpolation between the k-points, spin-polarised): 85 s on 16 vCPUs (AMD EPYC).", "r²SCAN+U single point with independent-particle optics (13 atoms, 297 k-points, 1 k-point for the optics, 42 empty bands, spin-polarised): 70 s on 16 vCPUs (AMD EPYC).", "Together these used 53 vCPU-minutes."]}}